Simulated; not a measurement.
{"formula": "Ag2MgGeSe4", "space_group": "I-4", "property": "Seebeck coefficient against doping and temperature", "of": {"carriers": "holes"}, "method": {"name": "Boltzmann equation at a constant relaxation time, on r²SCAN's bands with spin–orbit coupling and without rVV10", "program": "The DFT code and BoltzTraP2 26.3.1", "known_error": "In our tests on 18 doped crystals with gaps under 1 eV in r²SCAN, it missed 76 measured coefficients by 24 μV/K in the median, and nine in ten by under 100."}, "notes": ["BoltzTraP2 interpolated the bands from 246 k-points that symmetry leaves distinct, and misses further points near the edges by about 3 meV.", "Each mass is that of one parabolic band with as many holes and the same conductivity or Seebeck coefficient. Those are of the holes alone, and count the undoped crystal's own among them.", "The values without an axis are for grains of all orientations side by side.", "While one sign of carrier conducts, the coefficient depends on how the relaxation time changes with energy, and not on its length. The second set of values has scattering in proportion to the density of states, which in doped crystals missed measurements by more, nearly always falling short, and sometimes had the wrong sign.", "Doping only moves the Fermi level in the static crystal's bands, which is crude at 10²¹ per cm³. Phonon drag and polarons are left out, and whether the crystal can be so doped or so heated isn't calculated.", "The remaining notes are on the crystal's structure and ground state.", "r²SCAN+rVV10 puts Cu's and Ag's filled d levels too high, so such a compound's gap is typically 0.6 to 1.1 eV too narrow, and can close."], "caution": "Some of these results are doubtful; see the notes after them.", "structure": {"cell": {"a": 5.997, "c": 11.311}, "sites": [["Ag", "2a", 0, 0, 0], ["Ag", "2c", 0, 0.5, 0.25], ["Mg", "2b", 0, 0, 0.5], ["Ge", "2d", 0, 0.5, 0.75], ["Se", "8g", 0.2252, 0.2665, 0.63]], "relaxed_in": "r²SCAN+rVV10", "starting_structure": "a calculated one from the Alexandria database"}, "values": {"net_doping_per_cm3": [1e+18, 1e+19, 1e+20, 1e+21], "seebeck_coefficient_microvolt_per_K": {"300 K": [516, 325, 174, 88], "600 K": [681, 484, 297, 142], "900 K": [597, 555, 361, 181]}, "seebeck_coefficient_with_scattering_by_density_of_states_microvolt_per_K": {"300 K": [401, 210, 62, 1], "600 K": [542, 347, 164, 42], "900 K": [-474, 373, 244, 91]}, "seebeck_coefficient_by_axis_microvolt_per_K": {"a": {"300 K": [544, 351, 188, 91], "600 K": [694, 497, 307, 146], "900 K": [603, 562, 368, 184]}, "c": {"300 K": [484, 294, 152, 82], "600 K": [659, 462, 278, 135], "900 K": [585, 541, 349, 173]}}, "conductivity_over_relaxation_time_1e18_per_ohm_m_s": {"300 K": [0.033, 0.32, 2.7, 19], "600 K": [0.021, 0.21, 2.0, 16], "900 K": [0.018, 0.16, 1.5, 13]}, "conductivity_over_relaxation_time_by_axis_1e18_per_ohm_m_s": {"a": {"300 K": [0.026, 0.26, 2.5, 19], "600 K": [0.02, 0.2, 1.9, 16], "900 K": [0.017, 0.15, 1.5, 13]}, "c": {"300 K": [0.045, 0.43, 3.2, 18], "600 K": [0.023, 0.23, 2.1, 15], "900 K": [0.018, 0.16, 1.5, 12]}}, "undoped_seebeck_coefficient_microvolt_per_K": {"600 K": -633, "900 K": -438}, "undoped_seebeck_coefficient_with_scattering_by_density_of_states_microvolt_per_K": {"600 K": -804, "900 K": -516}, "undoped_seebeck_coefficient_by_axis_microvolt_per_K": {"a": {"600 K": -640, "900 K": -440}, "c": {"600 K": -619, "900 K": -435}}, "undoped_conductivity_over_relaxation_time_1e18_per_ohm_m_s": {"600 K": 0.00036, "900 K": 0.017}, "undoped_conductivity_over_relaxation_time_by_axis_1e18_per_ohm_m_s": {"a": {"600 K": 0.00035, "900 K": 0.017}, "c": {"600 K": 0.00037, "900 K": 0.018}}, "undoped_carriers_of_each_sign_per_cm3": {"600 K": 2000000000000000.0, "900 K": 1.1e+17}, "fermi_level_below_the_valence_band_top_eV": {"300 K": [-0.08, -0.02, 0.05, 0.17], "600 K": [-0.26, -0.14, -0.01, 0.14], "900 K": [-0.47, -0.29, -0.11, 0.09]}, "conductivity_mass_in_electron_masses": {"300 K": [0.86, 0.88, 1.0, 1.5], "600 K": [1.3, 1.3, 1.4, 1.8], "900 K": [1.8, 1.8, 1.9, 2.2]}, "seebeck_mass_in_electron_masses": {"300 K": [1.2, 1.2, 1.6, 3.1], "600 K": [2.1, 2.2, 2.3, 2.8], "900 K": [2.5, 2.5, 2.6, 2.7]}, "highest_power_factor_over_relaxation_time_1e10_W_per_m_K2_s": {"300 K": 15, "600 K": 32, "900 K": 42}, "doping_at_that_power_factor_per_cm3": {"300 K": 1e+21, "600 K": 9e+20, "900 K": 1e+21}, "seebeck_coefficient_at_that_power_factor_microvolt_per_K": {"300 K": 88, "600 K": 149, "900 K": 181}, "with_a_coefficient_of_at_least_100_microvolt_per_K": {"highest_power_factor_over_relaxation_time_1e10_W_per_m_K2_s": {"300 K": 14}, "doping_at_that_power_factor_per_cm3": {"300 K": 7e+20}, "seebeck_coefficient_at_that_power_factor_microvolt_per_K": {"300 K": 100}}, "gap_of_these_bands_eV": 0.98}, "ground_state": {"method": "r²SCAN+rVV10", "program": "dft", "energy_above_hull_meV_per_atom": 29, "magnetic_order": "none"}, "notes_on_the_results": {"notes": ["The undoped crystal's own electrons and holes change the coefficient by 10 μV/K or more up to 10¹⁸ per cm³ at 900 K, and the second set's often at heavier doping and lower temperature too. Those values hang on the gap, and on giving electrons and holes the same relaxation time. r²SCAN usually makes a gap too narrow. HSE06 gives these bands a gap of 1.54 eV.", "The bands have a gap of 0.98 eV, against a gap of 1.02 eV without spin–orbit coupling.", "Within 0.3 eV of their top, the valence bands have maxima at Γ (one valley), at Γ (one valley, 0.17 eV lower), at a point near k = (0.54, 0.04, 0) (4 valleys, with one spin, 0.18 eV lower) and at a point near k = (0.54, 0.04, 0) (4 valleys, with one spin, 0.20 eV lower). Here k is in the reciprocal axes of the conventional cell. Valleys with a barrier of under 15 meV between them count as one. Where the coupling parts the spins, a valley that is named for a point may lie beside it.", "The undoped values hang on the gap, and the coefficient above all on the assumption that electrons and holes have the same relaxation time. At 600 K they hold only for a perfect crystal, since a real one's defects can outnumber so few carriers. At 600 K the coefficient can be tens of μV/K off, since the sums count no state over 18 kT from the Fermi level. At 300 K the gap is too wide for the sums to give them.", "The highest power factor is sought among the dopings of 10¹⁷ to 10²¹ per cm³ that give the coefficient the carriers' own sign, and leave the Fermi level within 0.5 eV of the gap. At 300 and 900 K it is still rising at one of those limits. At 300 K its coefficient is under 100 μV/K in size, so the carriers' own conduction of heat would leave a poor thermoelectric."]}, "run_times": {"this_property": ["r²SCAN single point, 2 runs (8 atoms): 6 s (4×4×4 k-mesh) and 15 s (200 k-points) on 4 vCPUs (AMD EPYC).", "r²SCAN single point with band energies, 2 runs (8 atoms, 4×4×4 k-mesh): 7 s (bands at 3 k-points) and 20 s (bands at 62 k-points) on 4 vCPUs (AMD EPYC).", "r²SCAN+SOC single point with band energies, 4 runs (8 atoms, 4×4×4 k-mesh): from 13 s (bands at 15 k-points) to 48 s (bands at 127 k-points) on 16 vCPUs (AMD EPYC), summing to 2.0 min.", "BoltzTraP2, band interpolation and Boltzmann transport (8 atoms, 10 bands, 246 irreducible k-points): 13 s on 4 vCPUs (AMD EPYC).", "BoltzTraP2, band interpolation and search for valleys (8 atoms, 10 bands, 246 irreducible k-points): 13 s on 4 vCPUs (AMD EPYC).", "Together these used 37 vCPU-minutes."]}}